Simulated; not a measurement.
{"what": "the Si 2p and O 1s XPS lines at a defect", "defect": "a dangling bond on Si, backed by three Si", "place": "0.7 Å into the Si from interface 4, the lower (001) face of Si under SiO₂", "stack": "ZrO₂/SiO₂ on Si(001)", "series": ["XPS lines: the dangling bond left at site 116 in a stack of HfO₂/SiO₂ on Si(001), and in stacks of the same bonding, by the high-κ layer's share of Zr", "XPS lines: the dangling bonds of one stack, in a stack of ZrO₂/SiO₂ on Si(001)"], "model": "The clean cell has 289 atoms and is 10.9 × 10.9 Å in the plane. It repeats 16 Å of Si, 6 Å of amorphous SiO₂, 10 Å of amorphous ZrO₂ and 6 Å of amorphous SiO₂, with no vacuum. The cell is a periodic stack of 16 Å of Si(001), at its own r²SCAN lattice in the plane, and 10 Å of amorphous ZrO₂, of about 5.5 g/cm³, with 6 Å of amorphous SiO₂ between them on each side. The channel's two faces have 24 Si–O and 4 Si–H bonds, and 2 Si–Si between their own atoms. The film has just enough oxygen to close every shell. The learned potentials NEP89 and PET-MAD melted the film and cooled it over about 160 ps, with restraints that kept the faces' chosen bonds, the layers and a small dipole, and kept it from crystallising. It was chosen from several such quenches for a clean gap and a weak field in the channel, in r²SCAN, as HfO₂/SiO₂ on Si(001), whose elements were then changed. r²SCAN made and undid 12 defects in it, to let it settle, and relaxed its atoms and its period. A real interface has many local structures, and this is only one model.", "method": "XPS binding energies by ΔSCF in VASP 6.6.1, with plane waves to 420 eV and PAW potentials, in the screened hybrid HSE06, the meta-GGA r²SCAN and the GGA PBEsol, each self-consistent. A binding energy is the total energy with one core electron taken from one atom, less the ground state's, with the atoms held. The valence electrons relax about the hole. The hole is spherical and has no spin, and the other core electrons are frozen, so there are no multiplets, spin–orbit splittings, satellites or widths. The structures were relaxed beforehand in our DFT code's HSE06. The runs have the one k-point (¼, ¼, ¼). The electron leaves the cell, and the hole's periodic images are removed by this study's own solution of Komsa and Pasquarello's model, with the layers' calculated optical permittivities. That leaves a lone hole at its nearest interface, with the thick layer on each side going on for ever, and with any layer of under 8.5 Å between them as it is. No layer has free carriers. The defect has the lowest form that a search found near its site, from starts that were built by rule or proposed by learned potentials. It's named as it was built, and its bonds show what it became. Only a few of the added and near atoms have a hole. Most near ones were picked for a bond to an added atom or for the largest change of their potential in our DFT code, so they aren't typical. Each charge has the spin that a search for lower electronic states found in our DFT code, and keeps it with the hole. Of the charges that stayed at the defect, those given are up to three that HSE06 has lowest as the Fermi level crosses the gap of Si, with the one at its top, and the neutral one of a bare O vacancy. None under −4 was tried, and those over +4 only for some impurities and added protons. The defect's own images are removed by that model too, with static permittivities, and its cell is lined up with the clean stack at the far atoms. The PAW files are H, O, Si_GW and Zr_sv. VASP's warning from BRMIX comes once, as a charged cell's run starts from neutral atoms' densities, and is harmless there. Where mixing didn't settle, a run went on by direct minimisation, and any error from FEXCP is that first try's.", "known_errors": "Against measurements, this study's HSE06 values (r²SCAN's at metals) were off on average by 0.32 eV (28.4%) in 55 shifts of atoms at interfaces or defects (with the right sign in 50 of the 51 of 0.3 eV or more), 0.33 eV (12.1%) in 16 shifts between layers (with the right sign in 16 of the 16 of 0.3 eV or more) and 0.42 eV (42% of a typical shift of 1 eV) in 38 lines counted from another element's or from a metal's Fermi level. Our marks are 25% with nine right signs in ten for each of the first two groups, and 0.5 eV for the third. By those, the first misses. Without GeO₂'s values, whose miss led us to change Ge's PAW file, the first group was 0.29 eV (26.6%) off, and the first misses. 49 more measured values have no calculated one. A measured peak's assignment to a bonding is itself often inferred, and some were measured on another shell, as Ga's and Ge's 3d. Of the shifts in the first two groups, Si's 36 were 0.20 eV (10.8%) off; O's 12 were 0.50 eV (32.1%) off. As a test of the frozen core, HSE06's shifts between gas molecules were set against all-electron ΔSCF in PySCF: Si 2p was, on average over 5 shifts, 0.26 eV (12%) too large; O 1s was, on average over 15 shifts, 0.02 eV (1%) off. In r²SCAN, a cell of twice the area moved six shifts in three clean stacks by up to 0.04 eV (4% of a shift of 1 eV), and a 4 × 4 mesh of k-points by up to 0.01. A shift between two layers includes this model's interface dipole. Its error can only be judged from the band offsets, which have the functional's own error too. In our DFT code's HSE06 its barrier for holes from Si into amorphous SiO₂, as a mean over its interfaces, is 0.61 eV (14%) under the median of 4 laboratories' measurements. Over this study's defects the size checks average 0.02, 0.03 and 0.07 eV at charges 0, ±1 and ±2 (about 9, 3 and 6% of the initial-state changes), though far-reaching forms have none. At ±3 and ±4, where few have one, the correction for the defect's images averages 0.4 eV (25%). No higher charge has one, so those are the least sure. ", "notes": ["An unpaired electron splits the lines of the atoms that it lies on, and the values are of the mean.", "A hole and its periodic images can pull an empty level under the filled ones, and the lowest state then has electrons in that level, which sudden photoemission need not put there. Where that happened or was likely, or the run didn't settle, the value is instead that of the state which direct minimisation reaches from the ground state's orbitals, with no empty bands, of which VASP warns. That is so in r²SCAN and PBEsol for O212 in the clean stack, O196 in the clean stack and O142 in the clean stack.", "No value is given where it wasn't run, as r²SCAN's hole had drawn electrons into an empty level. That is so in HSE06 for Si6 in charge 0.", "No value is given where the hole pulls an empty level under the filled ones, and draws electrons into it, which sudden photoemission need not do. That is so in r²SCAN and PBEsol for Si6 in charge 0, and in PBEsol for O115 in charge 0."], "conventions": "A shift is positive where the binding energy is higher, and counts from a layer's mean line in the clean stack: Si 2p from that of the Si and O 1s from that of the amorphous SiO₂ between interfaces 1 and 2. A mean line is that of the layer's regular inner atoms, with their mean initial state and the mean screening of up to three of them. A shift's initial-state part is that of the core's Kohn–Sham level in the ground state, and its final-state part is the rest, which comes from how the hole is screened. Each binding energy is calculated as a difference from the same line in a gas, and put on an absolute scale by the measured Si 2p at 107.3 eV in SiH₄ (as given in Ozaki, arXiv:1607.05544, 2016) and O 1s at 539.9 eV in H₂O (as given in Huang, J. Chem. Theory Comput., 20, 7990, 2024). A shift uses no measured value. The valence edge of Si is its bulk's, at the layer's middle in the clean stack, in each functional's own bands, and a crystal's includes spin–orbit coupling. Its distance from this cell's last filled level is our DFT code's, with r²SCAN's for PBEsol. A measurement from the Fermi level is higher by that level's height over the edge. An IAO charge is an atom's charge in our DFT code's intrinsic atomic orbitals, in HSE06, without the hole. Atoms keep their numbers in the clean stack. A depth counts from the plane that divides two layers, which an interface's own atoms can lie on either side of. Interface 1 is the upper (001) face of Si under SiO₂. Interface 2 is the first interface of SiO₂ with ZrO₂. Interface 3 is the second interface of SiO₂ with ZrO₂. Interface 4 is the lower (001) face of Si under SiO₂. Added atoms follow the last. A change is an atom's binding energy with the defect, less its own in the clean stack. Places in Å count from the defect's centre, with z across the layers. A size check is what a cell of twice the area, relaxed again, would add to a line's initial-state part, going by the potential at that atom in our DFT code's HSE06. The values don't include it.", "mean_lines_of_the_clean_stack": [{"line": "Si 2p", "layer": "Si", "inner_atoms": 64, "of_which_a_hole_counts_in_the_mean": 1, "shift_eV": "the zero", "Si 2p binding energy from the valence edge of Si, eV": {"HSE06": 99.13, "r²SCAN": 99.28, "PBEsol": 99.59}, "standard_deviation_of_their_initial_state_shifts_in_PBEsol_eV": 0.07, "slope_of_the_layer's_initial_state_shifts_along_z_in_PBEsol_eV_per_nm": 0.03, "part of the line that is screening by the other layers, in the continuum model, eV": 0.02}, {"line": "Si 2p", "layer": "amorphous SiO₂ between interfaces 1 and 2", "inner_atoms": 9, "of_which_a_hole_counts_in_the_mean": 3, "shift_eV": {"HSE06": 3.71, "r²SCAN": 3.8, "PBEsol": 3.41}, "Si 2p binding energy from the valence edge of Si, eV": {"HSE06": 102.83, "r²SCAN": 103.08, "PBEsol": 103.0}, "standard_deviation_of_their_initial_state_shifts_in_PBEsol_eV": 0.22, "slope_of_the_layer's_initial_state_shifts_along_z_in_PBEsol_eV_per_nm": -0.4, "part of the line that is screening by the other layers, in the continuum model, eV": -0.54}, {"line": "O 1s", "layer": "amorphous SiO₂ between interfaces 1 and 2", "inner_atoms": 14, "of_which_a_hole_counts_in_the_mean": 3, "shift_eV": "the zero", "O 1s binding energy from the valence edge of Si, eV": {"HSE06": 531.94, "r²SCAN": 532.26, "PBEsol": 532.42}, "standard_deviation_of_their_initial_state_shifts_in_PBEsol_eV": 0.15, "slope_of_the_layer's_initial_state_shifts_along_z_in_PBEsol_eV_per_nm": -0.4, "part of the line that is screening by the other layers, in the continuum model, eV": -0.54}, {"line": "O 1s", "layer": "amorphous ZrO₂", "inner_atoms": 27, "of_which_a_hole_counts_in_the_mean": 3, "shift_eV": {"HSE06": -1.53, "r²SCAN": -1.6, "PBEsol": -1.51}, "O 1s binding energy from the valence edge of Si, eV": {"HSE06": 530.4, "r²SCAN": 530.66, "PBEsol": 530.91}, "standard_deviation_of_their_initial_state_shifts_in_PBEsol_eV": 0.2, "slope_of_the_layer's_initial_state_shifts_along_z_in_PBEsol_eV_per_nm": 0.16, "part of the line that is screening by the other layers, in the continuum model, eV": 0.01}, {"line": "Si 2p", "layer": "amorphous SiO₂ between interfaces 3 and 4", "inner_atoms": 8, "of_which_a_hole_counts_in_the_mean": 3, "shift_eV": {"HSE06": 3.9, "r²SCAN": 3.99, "PBEsol": 3.58}, "Si 2p binding energy from the valence edge of Si, eV": {"HSE06": 103.03, "r²SCAN": 103.27, "PBEsol": 103.17}, "standard_deviation_of_their_initial_state_shifts_in_PBEsol_eV": 0.51, "slope_of_the_layer's_initial_state_shifts_along_z_in_PBEsol_eV_per_nm": -0.11, "part of the line that is screening by the other layers, in the continuum model, eV": -0.56}, {"line": "O 1s", "layer": "amorphous SiO₂ between interfaces 3 and 4", "inner_atoms": 16, "of_which_a_hole_counts_in_the_mean": 3, "shift_eV": {"HSE06": 0.04, "r²SCAN": 0.03, "PBEsol": 0.01}, "O 1s binding energy from the valence edge of Si, eV": {"HSE06": 531.98, "r²SCAN": 532.29, "PBEsol": 532.43}, "standard_deviation_of_their_initial_state_shifts_in_PBEsol_eV": 0.31, "slope_of_the_layer's_initial_state_shifts_along_z_in_PBEsol_eV_per_nm": -0.11, "part of the line that is screening by the other layers, in the continuum model, eV": -0.55}], "the_same_atoms_in_the_clean_stack": [{"atom": "Si6", "place": "0.7 Å into the Si from interface 4", "bonds_angstrom": {"H116": 1.475, "Si16": 2.332, "Si9": 2.34, "Si5": 2.436}, "iao_charge": 0.07, "Si 2p shift, eV": {"HSE06": 0.02, "r²SCAN": 0.04, "PBEsol": -0.01}, "parts_of_PBEsol's_shift_eV": {"initial_state": -0.22, "final_state": 0.21}}, {"atom": "O115", "place": "0.8 Å into the amorphous SiO₂ from interface 4", "bonds_angstrom": {"Si185": 1.606, "Si5": 1.643}, "bond_angles_degrees": [141], "iao_charge": -0.9, "O 1s shift, eV": {"HSE06": -0.72, "r²SCAN": -0.73, "PBEsol": -0.7}, "parts_of_PBEsol's_shift_eV": {"initial_state": -0.09, "final_state": -0.61}}], "with_the_defect": [{"charge": "0", "net_spin_moment_mu_B": 1, "hirshfeld_spins_in_dft's_HSE06": {"Si6": 0.55}, "Fermi levels at which our DFT code's HSE06 has it lowest of the charges that stayed at the defect, in eV over the valence edge of Si where that layer comes nearest, in a gap of 1.13 eV": [0.0, 0.79], "place": "0.7 Å into the Si from interface 4", "atoms_with_a_hole": [{"atom": "Si6", "which": "0.0 Å from the defect's centre", "place": "0.7 Å into the Si from interface 4", "bonds_angstrom": {"Si16": 2.328, "Si9": 2.335, "Si5": 2.416}, "bond_angles_degrees": [107, 108, 110], "iao_charge": -0.05, "size_check_eV": -0.01}, {"atom": "O115", "which": "3.5 Å from the defect's centre", "place": "0.8 Å into the amorphous SiO₂ from interface 4", "bonds_angstrom": {"Si185": 1.606, "Si5": 1.642}, "bond_angles_degrees": [140], "iao_charge": -0.9, "O 1s shift, eV": {"HSE06": -0.76, "r²SCAN": -0.78}, "change_eV": {"HSE06": -0.04, "r²SCAN": -0.05}, "size_check_eV": 0.0}], "near_atoms_angstrom": {"Si6": [0.0, 0.0, 0.0], "Si16": [-0.82, 1.85, 1.15], "Si9": [1.85, -0.77, 1.2], "Si5": [-1.65, -1.76, -0.04], "Si21": [-2.2, 0.57, 2.52], "Si22": [0.64, -2.23, 2.55], "O115": [-2.09, -2.4, -1.49], "O276": [1.29, -0.26, -3.34], "O161": [-1.42, -0.66, -3.27], "O111": [2.59, -1.97, -1.66], "O213": [-0.6, 1.75, -3.15], "Si13": [-3.47, -0.76, 1.04], "Si14": [-0.66, -3.53, 1.1], "Si131": [-0.22, 0.29, -3.74], "Si1": [3.37, -1.83, -0.2], "Si7": [-1.95, 3.46, -0.12], "Si30": [-0.79, -0.83, 3.81]}, "PBEsol's initial-state changes of the near atoms' lines, with no hole, eV": {"Si6 2p": 0.26, "Si16 2p": 0.09, "Si9 2p": 0.07, "Si5 2p": -0.03, "Si21 2p": 0.04, "Si22 2p": 0.03, "O115 1s": -0.03, "O276 1s": -0.03, "O161 1s": -0.05, "O111 1s": -0.05, "O213 1s": -0.01, "Si13 2p": -0.02, "Si14 2p": -0.02, "Si131 2p": -0.07, "Si1 2p": -0.05, "Si7 2p": -0.03, "Si30 2p": -0.01}}, {"charge": "−1", "net_spin_moment_mu_B": 0, "Fermi levels at which our DFT code's HSE06 has it lowest of the charges that stayed at the defect, in eV over the valence edge of Si where that layer comes nearest, in a gap of 1.13 eV": [0.79, 1.13], "place": "0.4 Å into the Si from interface 4", "atoms_with_a_hole": [{"atom": "Si6", "which": "0.0 Å from the defect's centre", "place": "0.4 Å into the Si from interface 4", "bonds_angstrom": {"Si16": 2.355, "Si9": 2.36, "Si5": 2.418}, "bond_angles_degrees": [98, 99, 101], "iao_charge": -0.34, "Si 2p shift, eV": {"HSE06": -1.42, "r²SCAN": -1.38, "PBEsol": -1.17}, "parts_of_PBEsol's_shift_eV": {"initial_state": -1.13, "final_state": -0.04}, "change_eV": {"HSE06": -1.44, "r²SCAN": -1.42, "PBEsol": -1.17}, "parts_of_PBEsol's_change_eV": {"initial_state": -0.9, "final_state": -0.27}, "size_check_eV": -0.02}, {"atom": "O115", "which": "3.5 Å from the defect's centre", "place": "0.8 Å into the amorphous SiO₂ from interface 4", "bonds_angstrom": {"Si185": 1.594, "Si5": 1.667}, "bond_angles_degrees": [139], "iao_charge": -0.91, "O 1s shift, eV": {"HSE06": -1.21, "r²SCAN": -1.2, "PBEsol": -1.09}, "parts_of_PBEsol's_shift_eV": {"initial_state": -0.46, "final_state": -0.63}, "change_eV": {"HSE06": -0.49, "r²SCAN": -0.46, "PBEsol": -0.39}, "parts_of_PBEsol's_change_eV": {"initial_state": -0.37, "final_state": -0.02}, "size_check_eV": -0.05}], "near_atoms_angstrom": {"Si6": [0.0, 0.0, 0.0], "Si16": [-0.88, 1.66, 1.41], "Si9": [1.67, -0.83, 1.45], "Si5": [-1.65, -1.75, 0.25], "O276": [1.21, -0.38, -3.16], "O115": [-2.15, -2.44, -1.18], "O213": [-0.68, 1.68, -2.95], "Si131": [-0.31, 0.19, -3.46], "O161": [-1.55, -0.74, -3.04], "O111": [2.49, -2.06, -1.36], "Si21": [-2.3, 0.48, 2.82], "Si22": [0.57, -2.32, 2.84], "Si1": [3.24, -1.9, 0.12], "Si13": [-3.54, -0.86, 1.34], "Si7": [-2.01, 3.32, 0.21], "O117": [-2.47, 2.76, -1.27], "Si14": [-0.76, -3.6, 1.39]}, "PBEsol's initial-state changes of the near atoms' lines, with no hole, eV": {"Si6 2p": -0.9, "Si16 2p": -0.35, "Si9 2p": -0.33, "Si5 2p": -0.5, "O276 1s": -0.23, "O115 1s": -0.37, "O213 1s": -0.21, "Si131 2p": -0.17, "O161 1s": -0.26, "O111 1s": -0.26, "Si21 2p": -0.34, "Si22 2p": -0.32, "Si1 2p": -0.31, "Si13 2p": -0.31, "Si7 2p": -0.28, "O117 1s": -0.22, "Si14 2p": -0.3}}], "agreement_of_the_functionals_on_the_changes": {"margin": 0.1, "all methods": {"on_each_atom's_sign": {"agree": 2, "disagree": 0, "too_close_to_tell": 1}, "on_each_pair's_order": {"agree": 3, "disagree": 0}}, "r²SCAN against HSE06": {"on_each_atom's_sign": {"agree": 2, "disagree": 0, "too_close_to_tell": 1}, "on_each_pair's_order": {"agree": 3, "disagree": 0}, "mean_difference": 0.0133, "mean_absolute_difference_as_percent_of_the_mean_size": 3.0, "mean_absolute_difference_in_changes_between_atoms_as_percent_of_their_mean_size": 2.9}, "PBEsol against HSE06": {"on_each_atom's_sign": {"agree": 2, "disagree": 0}, "on_each_pair's_order": {"agree": 1, "disagree": 0}, "mean_difference": 0.185, "mean_absolute_difference_as_percent_of_the_mean_size": 19.2, "mean_absolute_difference_in_changes_between_atoms_as_percent_of_their_mean_size": 17.9}}, "median minutes for one hole on 32 CPUs, with each functional starting from the last one's orbitals": {"PBEsol": 6.8, "r²SCAN": 8.6, "HSE06": 54.9}, "run_times": ["single points of the ground state in VASP, in PBEsol, then r²SCAN, then HSE06, 3 runs (288 to 289 atoms): 2,953 to 7,270 s each on 32 vCPUs (AMD EPYC, Intel Xeon).", "single points with a core hole in VASP, in PBEsol, then r²SCAN, then HSE06, 21 runs (288 to 289 atoms): 2,375 to 17,161 s each on 32 vCPUs (AMD EPYC, Intel Xeon).", "single points with a core hole and no empty bands in VASP, from PBEsol's ground state, in PBEsol, then r²SCAN, 3 runs (289 atoms): 620 to 1,334 s each on 32 vCPUs (AMD EPYC, Intel Xeon).", "single points with a core hole in VASP, in PBEsol, then r²SCAN (288 atoms): 1,289 s on 32 vCPUs (Intel Xeon)."]}